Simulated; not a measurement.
{"formula": "YMg6Zr", "space_group": "P4/mmm", "property": "Bader charges", "method": {"name": "r²SCAN, with Bader's analysis of the density", "program": "our DFT code", "known_error": "In our tests on over 100 crystals, our DFT code's and VASP's mean charges of an element differed by 0.01 e in the median, and by about 0.3 e at most, in perchlorates, where our DFT code's match a calculation with all the electrons."}, "notes": ["Sites are numbered by element in the order of the structure's list, and are given only where an element's atoms differ by 0.05 e or more.", "A Bader charge is not an oxidation state: in a salt it's usually smaller, and in an alloy it also counts how the atoms share the space.", "Our own script averages the atoms' charges, and gives any maximum of the density on a bond between two like atoms of a non-metal or metalloid to those atoms.", "Electrons between the atoms, as in an electride, count as an atom's unless the density has a maximum there.", "The remaining notes are on the crystal's structure and ground state.", "r²SCAN can give a metal moments that are too large, or that the real one lacks, and can choose the wrong order."], "caution": "The crystal's structure or ground state is in some doubt; see the notes after the results.", "structure": {"cell": {"a": 4.598, "c": 8.966}, "sites": [["Y", "1a", 0, 0, 0], ["Mg", "1c", 0.5, 0.5, 0], ["Mg", "1d", 0.5, 0.5, 0.5], ["Mg", "4i", 0, 0.5, 0.2594], ["Zr", "1b", 0, 0, 0.5]], "relaxed_in": "r²SCAN", "starting_structure": "a calculated one from the Alexandria database"}, "values": {"mean_charges_e": {"Y": 0.91, "Mg": 0.37, "Zr": -3.14}, "charges_of_unlike_sites_e": {"Mg1": -0.45, "Mg2": 0.75, "Mg3": 0.48}, "mean_basin_volumes_Å3": {"Y": 23.2, "Mg": 18.1, "Zr": 58.1}}, "ground_state": {"method": "r²SCAN", "program": "our DFT code", "energy_above_hull_meV_per_atom": 21, "magnetic_order": "antiferromagnetic"}, "notes_on_the_results": {"notes": ["The remaining notes are on the crystal's structure and ground state.", "Learned potentials relaxed some other structures of this formula and put them higher, and DFT didn't calculate them, so one may still be lower."]}, "run_times": {"this_property": ["Our DFT code, r²SCAN single point with Bader charges (16 atoms, 256 k-points, spin-polarised): 31 s on 16 vCPUs (AMD EPYC)."]}}